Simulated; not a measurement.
{"formula": "Au8In2Al", "space_group": "Immm", "property": "Mössbauer parameters", "of": {"nucleus": "197Au"}, "method": {"name": "r²SCAN", "program": "dft", "known_error": "Those of linear gold(I) were 11 to 38% too small, and those of square-planar gold(III) up to 1.9 mm/s off, most of all where the measured one is near zero."}, "notes": ["Spin–orbit coupling is left out, which can move the gradients at and beside Au and In. In our tests it moved some heavy elements' by next to nothing, and Bi's in Bi₂Se₃ by over half."], "caution": "The crystal's structure or ground state is in some doubt; see the notes after the results.", "structure": {"cell": {"a": 4.501, "b": 6.744, "c": 13.467}, "sites": [["Au", "4g", 0, 0.2352, 0], ["Au", "4i", 0, 0, 0.1859], ["Au", "8l", 0, 0.2346, 0.3658], ["In", "4j", 0.5, 0, 0.3238], ["Al", "2b", 0, 0.5, 0.5]], "relaxed_in": "r²SCAN", "starting_structure": "a calculated one from the Alexandria database"}, "values": {"sites": {"Au1": {"isomer_shift_mm_per_s": null, "quadrupole_splitting_mm_per_s": 1.97, "Vzz_1e21_V_per_m2": 18.5, "asymmetry": 0.09, "Vzz_axis": "along b"}, "Au2": {"isomer_shift_mm_per_s": null, "quadrupole_splitting_mm_per_s": -0.62, "Vzz_1e21_V_per_m2": -5.81, "asymmetry": 0.18, "Vzz_axis": "along c"}, "Au3": {"isomer_shift_mm_per_s": null, "quadrupole_splitting_mm_per_s": 1.2, "Vzz_1e21_V_per_m2": 11.1, "asymmetry": 0.32, "Vzz_axis": "at 84° to its shortest bond (to Al)"}}}, "ground_state": {"method": "r²SCAN", "program": "dft", "energy_above_hull_meV_per_atom": 18, "magnetic_order": "none"}, "notes_on_the_results": {"notes": ["The parameters are for atoms at rest. Velocities are for the γ ray of 77.3 keV. The splitting has the sign of eQVzz, for the ground level's tabulated quadrupole moment Q of +547 mb (Stone, IAEA, INDC(NDS)-0833, 2021). A site's number counts its element's sites in the structure's order.", "At Au1 the isomer shift comes out as +1.01 mm/s.", "At Au2 the isomer shift comes out as −0.08 mm/s.", "At Au3 the isomer shift comes out as +1.75 mm/s.", "By Löwdin's projections in the DFT code, Au1's d orbitals hold 9.70 electrons, and dxy + dx²−y² − (dxz + dyz)/2 − dz² is −0.03, with z along the axis of Vzz; Au2's d orbitals hold 9.72 electrons, and dxy + dx²−y² − (dxz + dyz)/2 − dz² is +0.02, with z along the axis of Vzz; Au3's d orbitals hold 9.69 electrons, and dxy + dx²−y² − (dxz + dyz)/2 − dz² is −0.07, with z along the axis of Vzz. These counts move charge from anions to cations, so they compare only between sites with like neighbours, and to about 0.03 electron. A positive imbalance makes Vzz more positive, but uneven p orbitals, which aren't counted, often outweigh it.", "The isomer shift is against a source in Pt, from the density at the nucleus by a straight line that is fitted to the measured shifts of 12 sites. It misses those by nearly a fifth of their range, so the shift isn't given as a value.", "The remaining notes are on the crystal's structure and ground state.", "Started from a learned potential's guess instead, DFT relaxes the crystal into another form, with space group Immm and 18.91 Å³ per atom, which is 5 meV per atom lower."]}, "run_times": {"this_property": ["r²SCAN single point with electric field gradients (11 atoms, 960 k-points): 57 s on 4 vCPUs (Intel Xeon).", "r²SCAN single point with electric field gradients on a coarser k-mesh as a check (11 atoms, 432 k-points): 56 s on 4 vCPUs (Intel Xeon).", "r²SCAN single point (11 atoms, 432 k-points): 38 s on 4 vCPUs (AMD EPYC).", "Together these used 10 vCPU-minutes."]}}